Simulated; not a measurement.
{"formula": "K8As2Te", "space_group": "Immm", "property": "band gap", "method": {"name": "HSE06, without phonons or spin–orbit coupling, but for the values that name the coupling", "program": "dft", "known_error": "In our tests on 150 semiconductors to which it gave 1 to 4 eV, HSE06 missed the measured gap by 0.3 eV on average, and was up to about 1 eV too narrow in ionic ones."}, "notes": ["HSE06's band edges were sought on its k-mesh, at points where the ground state's bands lie at or near their edges, and where its own levels pointed to a narrower gap. So a place that symmetry doesn't fix is usually taken from those bands, and is only rough.", "The change that spin–orbit coupling makes to the gap is from HSE06 made self-consistent with it.", "Coordinates of k are in the reciprocal axes of the conventional cell."], "structure": {"cell": {"a": 5.545, "b": 8.307, "c": 16.807}, "sites": [["K", "4g", 0, 0.2954, 0], ["K", "4i", 0, 0, 0.1713], ["K", "8l", 0, 0.2267, 0.3398], ["As", "4j", 0.5, 0, 0.3186], ["Te", "2b", 0, 0.5, 0.5]], "relaxed_in": "r²SCAN+rVV10", "starting_structure": "a calculated one from the Alexandria database"}, "values": {"band_gap_eV": 1.12, "gap_type": "indirect", "valence_top_at": "near k = (0.32, 0.01, 1)", "conduction_bottom_at": "Γ", "least_direct_gap_eV": 1.15, "least_direct_gap_at": "Γ", "band_gap_with_spin_orbit_eV": 1.1, "gap_type_with_spin_orbit": "indirect, but nearly direct", "least_direct_gap_with_spin_orbit_eV": 1.12}, "ground_state": {"method": "r²SCAN+rVV10", "program": "dft", "energy_above_hull_meV_per_atom": 2, "band_gap_eV": 0.91, "band_gap_with_spin_orbit_eV": 0.89, "magnetic_order": "none"}, "run_times": {"this_property": ["HSE06 single point with band energies, 2 runs (11 atoms): 15 s (48 k-points, bands at 3 k-points) and 18 s (9 k-points, bands at 2 k-points) on 16 vCPUs.", "HSE06+SOC single point with band energies (11 atoms, 9 k-points, bands at 2 k-points): 94 s on 16 vCPUs (Intel Xeon).", "Together these used 34 vCPU-minutes."]}}